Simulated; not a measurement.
{"formula": "BaHo2ZnO5", "space_group": "Pnma", "property": "elastic stiffness", "method": {"name": "r²SCAN, from the stresses under strains of about 1% with the atoms relaxed, at 0 K", "program": "our DFT code", "known_error": "In our tests of r²SCAN on semiconductors and insulators without moments, the bulk modulus was typically 6% from the measured one (167 crystals), and the shear modulus 4%, mostly too high (57)."}, "notes": ["The constants are the independent ones, in Voigt's notation, with x along a and y in the plane of a and b.", "The first three moduli are a polycrystal's, as Hill's means of Reuss's and Voigt's bounds, and they give the sound speeds and the Debye temperature. The hydrostatic bulk modulus is a single crystal's, in the limit of zero pressure. The minimum conductivity is Cahill's estimate of what vibrations alone would carry in the same solid fully disordered, at high temperature, and isn't the crystal's.", "An elastically stable crystal can still have unstable vibrations.", "With 4f held in the core, any softening from those electrons' order or their response to a strain is left out. In our tests on 19 such crystals of trivalent lanthanides, eight of them elements, the bulk modulus was typically 4% from the measured one.", "The remaining notes are on the crystal's structure and ground state.", "Ho is calculated as trivalent, with its 4f electrons held in the core, so their moment and levels are left out. Its PAW file is pslibrary's, regenerated with an added f projector that was set by agreement with VASP.", "The gap in r²SCAN is usually too narrow, but the 4f levels that are left out, above all Pr's and Tb's, can really lie inside a wide gap, and make the real one narrower still."], "values": {"bulk_modulus_GPa": 144, "shear_modulus_GPa": 71.4, "young_modulus_GPa": 184, "poisson_ratio": 0.29, "elastically_stable": true, "elastic_constants_GPa": {"C11": 256, "C12": 75.3, "C13": 104, "C22": 313, "C23": 73.2, "C33": 225, "C44": 59.8, "C55": 94.9, "C66": 42.8}, "density_g_per_cm3": 8.31, "hydrostatic_bulk_modulus_GPa": 143, "bulk_modulus_bounds_GPa": [143, 144], "shear_modulus_bounds_GPa": [67.3, 75.6], "universal_anisotropy_index": 0.63, "bulk_over_shear_modulus": 2.01, "young_moduli_along_x_y_z_GPa": [202, 281, 176], "linear_compressibilities_along_x_y_z_per_TPa": [2.18, 2.02, 2.78], "longitudinal_sound_speed_km_per_s": 5.36, "transverse_sound_speed_km_per_s": 2.93, "mean_sound_speed_km_per_s": 3.27, "debye_temperature_K": 408, "minimum_lattice_thermal_conductivity_W_per_m_K": 1.1}, "structure": {"cell": {"a": 12.267, "b": 5.682, "c": 7.028}, "sites": [["Ba", "4c", 0.1005, 0.25, 0.0775], ["Ho", "4c", 0.2079, 0.25, 0.6205], ["Ho", "4c", 0.4255, 0.25, 0.9006], ["Zn", "4c", 0.3492, 0.25, 0.309], ["O", "4c", 0.3988, 0.25, 0.5758], ["O", "8d", 0.0658, 0.5021, 0.6651], ["O", "8d", 0.2247, 0.0008, 0.3594]], "relaxed_in": "r²SCAN", "starting_structure": "a measured one from the Crystallography Open Database"}, "ground_state": {"method": "r²SCAN", "program": "our DFT code", "energy_above_hull_meV_per_atom": 0, "magnetic_order_without_4f_moments": "none"}, "run_times": {"this_property": ["Our DFT code, r²SCAN relaxation in a fixed cell for the elastic constants, 7 runs (36 atoms, 40 k-points): from 33 s (4 steps) to 42 s (3 steps) on 16 vCPUs, summing to 4.4 min."]}}